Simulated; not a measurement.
{"formula": "Sc3Co2", "space_group": "P-3m1", "property": "magnetic ordering temperature, exchange couplings and magnons", "method": {"name": "r²SCAN linear response, with a classical Monte Carlo", "program": "The DFT code and UppASD 6.0.2"}, "notes": ["The spins are turned slightly, with all the electrons free to relax, and the energy is mapped on E = −Σ J e·e over pairs of unit vectors, so a positive J favours parallel spins.", "The model leaves out anisotropy, which can hold a collinear order against a small gain.", "The Curie–Weiss temperature is much rougher than an ordering temperature, and can have the wrong sign where couplings compete.", "A coupling's neighbours are the number of such pairs that an atom of its first site has, on average.", "The remaining notes are on the crystal's structure and ground state.", "r²SCAN puts the magnetic metals Cr, Fe and Co too low in energy beside many of their compounds, so one that has been made can seem unstable, most of all where that element is among its competing phases.", "r²SCAN can give a metal moments that are too large, or that the real one lacks, and can choose the wrong order."], "caution": "Some of these results are doubtful; see the notes after them.", "values": {"neel_temperature_K": null, "mean_field_temperature_K": null, "curie_weiss_temperature_K": 73, "model_keeps_the_order": false, "magnon_bandwidth_meV": null, "mean_spins_by_hirshfeld_partitioning_μB": {"Co": 0.69}, "chief_couplings": [{"pair": "Co–Co", "distance_Å": 3.0, "neighbours": 1, "spins": "opposed", "J_meV": 26.3}, {"pair": "Co–Co", "distance_Å": 3.0, "neighbours": 2, "spins": "parallel", "J_meV": 19.7}, {"pair": "Co–Co", "distance_Å": 4.38, "neighbours": 6, "spins": "67% opposed", "J_meV": -2.1}, {"pair": "Co–Co", "distance_Å": 4.54, "neighbours": 3, "spins": "67% opposed", "J_meV": -5.6}, {"pair": "Co–Co", "distance_Å": 5.31, "neighbours": 3, "spins": "opposed", "J_meV": -4.6}, {"pair": "Co–Co", "distance_Å": 5.39, "neighbours": 2, "spins": "opposed", "J_meV": -3.7}, {"pair": "Co–Co", "distance_Å": 6.94, "neighbours": 4, "spins": "opposed", "J_meV": 1.3}, {"pair": "Co–Co", "distance_Å": 6.94, "neighbours": 8, "spins": "parallel", "J_meV": 0.1}, {"pair": "Co–Co", "distance_Å": 8.63, "neighbours": 2, "spins": "parallel", "J_meV": 2.1}, {"pair": "Co–Co", "distance_Å": 8.63, "neighbours": 1, "spins": "parallel", "J_meV": 1.0}]}, "structure": {"cell": {"a": 4.378, "c": 5.385}, "sites": [["Sc", "1a", 0, 0, 0], ["Sc", "2d", "1/3", "2/3", 0.337], ["Co", "2d", "1/3", "2/3", 0.8502]], "relaxed_in": "r²SCAN", "starting_structure": "a calculated one from the Alexandria database"}, "ground_state": {"method": "r²SCAN", "program": "dft", "energy_above_hull_meV_per_atom": 153, "magnetic_order": "antiferromagnetic"}, "notes_on_the_results": {"notes": ["The state that began with all its spins parallel has lost its moments, and lies 17 meV per spin above this order in r²SCAN, which is far less than parallel spins do in the model. So its spins don't follow the model, and none of these values can be relied on.", "In this calculation it is a metal. The spins of Co are given the atoms' own moments, by Hirshfeld's partitioning, since the DFT code's figure for the moment that turns with each is much smaller, or of the other sign. The magnons depend on that choice, and are rough.", "All of one atom's couplings add up to: Co +55.1 meV. In such a sum each counts as positive where it favours this order. The model fades them out between 12 and 24 Å, and each sum is of the faded ones, though the chief couplings are given whole. Couplings that aren't listed change these sums markedly. Pairs that the crystal's symmetry relates have different couplings in this order, which no Heisenberg model on a rigid lattice would give. One cause may be that the order strains the cell, so that the pairs' lengths differ from those listed by up to 0.03 Å. The couplings are therefore averaged, and then add up to: Co +87.0 meV. In the model, parallel spins lie 34 meV per spin above this order, with the structure held.", "In the model this order is stable against every small turn, so no spiral, canting or other order lies lower. That is for the averaged couplings. With those that were calculated, a small turn lowers this order's energy markedly, so a canted state or another order may lie lower.", "In a classical Monte Carlo (UppASD) it orders at 235 K, against 337 K in mean field. Moments this small change their size as they turn, which the model leaves out, so the temperatures may be wrong by a factor of two or more. Couplings that oppose this order cancel 37% of those that favour it. The Monte Carlo's figure is sensitive to errors in that share.", "Magnons, by UppASD's linear spin-wave theory without anisotropy: their band is 405 meV wide, and long waves travel at 120 km/s in the fastest direction. The long waves' speed in the slowest direction couldn't be settled. But the long waves depend too much on distant couplings for that to be given as a value. The higher magnons would be broadened by the electrons' spin flips. The model holds these small moments at a fixed size, so its magnons may be far off.", "Since the couplings that were calculated leave this order far from stable, neither its ordering temperatures nor its magnons count as values.", "The response is on a k-mesh of 576 points, with a smearing of 0.1 eV.", "A metal's distant couplings converge slowly. In our test on 142 metals of up to 16 atoms, by the force theorem, a k-mesh 1.5 times as fine, with the couplings faded out by 36 Å, changed the mean-field temperature by a median 1%. It changed those stiffnesses and magnon speeds that we would give as values by a median 3%, and one in ten by over 14%, and it reversed the order's stability against small turns in 9 of the metals.", "The remaining notes are on the crystal's structure and ground state.", "Another structure of this formula, one built by analogy in space group Pnnm, lies 40 meV per atom below the crystal.", "In its magnetic order, a distortion strains the crystal by up to 0.6%, which is averaged out in the structure that is given."]}, "run_times": {"this_property": ["r²SCAN single point (10 atoms, 72 k-points, spin-polarised, light settings): 26 s on 4 vCPUs (Intel Xeon).", "r²SCAN single point with exchange couplings (10 atoms, 576 k-points, spin-polarised): 23 min on 16 vCPUs (Intel Xeon).", "UppASD, classical Heisenberg Monte Carlo temperature scan with the model's ground state and spin waves (4 spins and 2,582 couplings per cell, supercells of some thousands of spins): 7.8 min on 4 vCPUs (Intel Xeon).", "Together these used 6.6 vCPU-hours."]}}